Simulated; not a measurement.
{"formula": "MoTe2", "space_group": "P-6m2", "property": "refractive index and optical absorption", "method": {"name": "r²SCAN+rVV10 by independent particles, moved to HSE06's gap, without excitons, local fields, phonons or spin–orbit coupling", "program": "dft", "known_error": "In our tests on 54 crystals with direct gaps over 1.2 eV, it missed the refractive index measured below the gap by 3% on average, while Abbe numbers were about a quarter too high, and absorption near the edge was often only half the measured."}, "notes": ["Local fields would lower the index and the absorption most for light polarised perpendicular to its layers. In our tests on four layered semiconductors, that index less the one within the layers was 0.2 to 0.6 too high, so a large birefringence may be half the real one, and a small one many times too small or of the wrong sign. If p, d or f levels of Te form a band edge, spin–orbit coupling mixes them, which can brighten a weak or forbidden transition, though not one that parity forbids, and can shrink the spread between polarisations.", "The onsets share the error of HSE06's gap. In our tests on 150 semiconductors to which it gave 1 to 4 eV, HSE06 missed the measured gap by 0.3 eV on average, and was up to about 1 eV too narrow in ionic ones.", "The remaining notes are on the crystal's structure and ground state.", "Without spin–orbit coupling, a narrow gap in r²SCAN+rVV10 of a compound of Sb, Te, Hg or Tl can be too wide as well as too narrow."], "caution": "Some of these results are doubtful; see the notes after them.", "values": {"refractive_index_at_long_wavelengths": 3.84, "electronic_permittivity": 14.8, "refractive_index_at_589_nm": 4.74, "refractive_index_at_589_nm_by_polarisation": {"across c": 5.07, "along c": 4.18}, "birefringence_at_long_wavelengths": 0.829, "birefringence_at_589_nm": 0.887, "abbe_number": null, "onset_of_direct_absorption_at_1_per_μm_eV": 1.44, "onset_above_band_gap_eV": 0.17, "onset_of_direct_absorption_at_10_per_μm_eV": 1.51, "direct_absorption_at_589_nm_per_μm": 31, "efficiency_of_an_ideal_solar_cell_0.5_μm_thick_by_direct_absorption_percent": 28.3}, "measured": ["Measured on MoTe2 (2H, P63/mmc): electronic permittivity 20.3 (in the basal plane, infrared reflectivity).", "Measured on MoTe2 (2H, P63/mmc): electronic permittivity 8.4 (along c, 77 K, derived from reflectance at 1.6 um, liquid-nitrogen temperature).", "Measured on MoTe2 (2H, P63/mmc): refractive index 3.3 (at 1550 nm, along c, spectroscopic ellipsometry).", "Measured on MoTe2 (2H, P63/mmc): refractive index 4.84 (at 1550 nm, in the basal plane, spectroscopic ellipsometry).", "Measured on MoTe2 (P63/mmc): size of the birefringence 1.54 (roughly, negative, for light of 1,550 nm, by spectroscopic ellipsometry, on exfoliated multilayer flakes)."], "structure": {"cell": {"a": 3.547, "c": 28.715}, "sites": [["Mo", "1a", 0, 0, 0], ["Mo", "1d", "1/3", "2/3", 0.5], ["Mo", "2g", 0, 0, 0.2523], ["Te", "2g", 0, 0, 0.4376], ["Te", "2h", "1/3", "2/3", 0.0624], ["Te", "2i", "2/3", "1/3", 0.1899], ["Te", "2i", "2/3", "1/3", 0.3147]], "relaxed_in": "r²SCAN+rVV10", "starting_structure": "a calculated one from the Open Quantum Materials Database"}, "ground_state": {"method": "r²SCAN+rVV10", "program": "dft", "energy_above_hull_meV_per_atom": 8, "magnetic_order": "none"}, "notes_on_the_results": {"notes": ["Every transition is moved up by 0.33 eV, which makes the least direct gap 1.40 eV, as in HSE06. The band gap in HSE06 is 1.27 eV, and without phonons nothing is absorbed between the two.", "The transition across r²SCAN+rVV10's least direct gap, at K, is weak: its Kane energy 2|p|²/m is 0.04 eV, as a mean over polarisations (0.06 across c and 0.00 along c). That is summed over the 3 transitions within about 0.03 eV of the lowest. The first transition at that point whose mean Kane energy is 1 eV or more lies 0.08 eV higher.", "Some polarisation reaches 1 per μm at 1.43 eV, and at 1.95 eV all of them do, a spread of 0.52 eV. By axis, it is first reached at 1.43 eV across c and 1.95 eV along c.", "Up to 8 eV, the mean ε₂, smoothed, has 5 peaks, of which the lowest in energy and the most prominent are 14 at 2.2 eV, 17 at 3.1 eV, 17 at 4.4 eV and 15 at 5.3 eV.", "Light of 589 nm lies above the direct gap, so the index there is the real part of a complex one, which we haven't tested and which can change fast with the wavelength. The mean index doesn't rise from 656 nm to 486, where it is 4.82 and 3.87, so it has no Abbe number.", "Sunlight (AM1.5G) offers 36.7 mA/cm² above the band gap of 1.27 eV, of which a film 500 nm thick on a mirror, with no reflection at its front, absorbs 31.6 by direct transitions. With only the radiative loss of a perfect absorber with that gap, a film's efficiency would be 28.3%.", "Spin–orbit coupling, which is left out, narrows the least direct gap by 0.23 eV, and may move the onsets by as much.", "The remaining notes are on the crystal's structure and ground state.", "The crystal lies 8 meV per atom above another structure of this formula, a measured one (COD 9009147) in space group P6_3/mmc."]}, "run_times": {"this_property": ["HSE06 single point with band energies (12 atoms, 64 k-points, bands at 5 k-points): 39 s on 16 vCPUs (AMD EPYC).", "HSE06 single point (12 atoms, 64 k-points): 38 s on 16 vCPUs (AMD EPYC).", "r²SCAN+rVV10 single point with independent-particle optics, 2 runs (12 atoms, 200 k-points): 44 s (1 k-point for the optics, 39 empty bands) and 17 min (77 empty bands) on 4 vCPUs (AMD EPYC).", "Together these used 92 vCPU-minutes."]}}